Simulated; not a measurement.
{"formula": "KSnVSe4", "space_group": "Pm", "property": "Bader charges", "method": {"name": "r²SCAN+rVV10, with Bader's analysis of the density", "program": "our DFT code", "known_error": "In our tests on over 100 crystals, our DFT code's and VASP's mean charges of an element differed by 0.01 e in the median, and by about 0.3 e at most, in perchlorates, where our DFT code's match a calculation with all the electrons."}, "notes": ["Sites are numbered by element in the order of the structure's list, and are given only where an element's atoms differ by 0.05 e or more.", "A Bader charge is not an oxidation state: in a salt it's usually smaller, and in an alloy it also counts how the atoms share the space.", "Our own script averages the atoms' charges, and gives any maximum of the density on a bond between two like atoms of a non-metal or metalloid to those atoms.", "The values leave out spin–orbit coupling.", "The remaining notes are on the crystal's structure and ground state.", "Without a U, the gap in r²SCAN+rVV10 of a compound with moments on an open d shell can be several times too narrow.", "r²SCAN+rVV10 can choose the wrong magnetic order, or give one to a crystal that really has none."], "values": {"mean_charges_e": {"K": 0.82, "Sn": 1.37, "V": 1.45, "Se": -0.91}, "charges_of_unlike_sites_e": {"Se1": -0.86, "Se2": -0.86, "Se3": -0.96, "Se4": -0.96}, "mean_basin_volumes_Å3": {"K": 22.1, "Sn": 16.6, "V": 10.8, "Se": 33.8}}, "structure": {"cell": {"a": 6.624, "b": 3.772, "c": 8.145, "beta": 106.6}, "sites": [["K", "1a", 0, 0, 0], ["Sn", "1b", 0.3414, 0.5, 0.4947], ["V", "1a", 0.8431, 0, 0.4924], ["Se", "1a", 0.2295, 0, 0.6878], ["Se", "1a", 0.4566, 0, 0.3013], ["Se", "1b", 0.7525, 0.5, 0.6766], ["Se", "1b", 0.9315, 0.5, 0.3072]], "relaxed_in": "r²SCAN+rVV10", "starting_structure": "a calculated one, made by putting other elements into a structure from the Materials Project or the Crystallography Open Database and relaxing it with the learned potential PET-OMat"}, "ground_state": {"method": "r²SCAN+rVV10", "program": "our DFT code", "energy_above_hull_meV_per_atom": 17, "magnetic_order": "antiferromagnetic"}, "notes_on_the_results": {"notes": ["The basins leave out 5% of the cell, where the density is under 0.001 electrons per bohr³."]}, "run_times": {"this_property": ["Our DFT code, r²SCAN+rVV10 single point with Bader charges (14 atoms, 100 k-points, spin-polarised): 85 s on 16 vCPUs (Intel Xeon)."]}}